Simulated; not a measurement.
{"formula": "Pd4Ag3Bi2", "space_group": "P-3m1", "property": "Bader charges", "method": {"name": "r²SCAN, with Bader's analysis of the density", "program": "our DFT code", "known_error": "In our tests on over 100 crystals, our DFT code's and VASP's mean charges of an element differed by 0.01 e in the median, and by about 0.3 e at most, in perchlorates, where our DFT code's match a calculation with all the electrons."}, "notes": ["A Bader charge is not an oxidation state: in a salt it's usually smaller, and in an alloy it also counts how the atoms share the space.", "Our own script averages the atoms' charges, and gives any maximum of the density on a bond between two like atoms of a non-metal or metalloid to those atoms.", "Electrons between the atoms, as in an electride, count as an atom's unless the density has a maximum there.", "The values leave out spin–orbit coupling."], "values": {"mean_charges_e": {"Pd": -0.29, "Ag": 0.06, "Bi": 0.49}, "mean_basin_volumes_Å3": {"Pd": 17.8, "Ag": 17.0, "Bi": 20.5}}, "structure": {"cell": {"a": 4.639, "c": 8.754}, "sites": [["Pd", "2c", 0, 0, 0.3352], ["Pd", "2d", "1/3", "2/3", 0.1119], ["Ag", "1a", 0, 0, 0], ["Ag", "2d", "1/3", "2/3", 0.4454], ["Bi", "2d", "1/3", "2/3", 0.7842]], "relaxed_in": "r²SCAN", "starting_structure": "a calculated one from the Alexandria database"}, "ground_state": {"method": "r²SCAN", "program": "our DFT code", "energy_above_hull_meV_per_atom": 47, "magnetic_order": "none"}, "run_times": {"this_property": ["Our DFT code, r²SCAN single point with Bader charges (9 atoms, 648 k-points): 19 s on 4 vCPUs (AMD EPYC)."]}}